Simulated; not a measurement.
{"formula": "Rb2CrVS4", "space_group": "C2/c", "property": "band gap", "method": {"name": "HSE06, without phonons or spin–orbit coupling", "program": "dft", "known_error": "In our tests on 44 magnetic insulators of 3d metals, HSE06 missed the measured gap, mostly an edge of absorption, by 0.7 eV on average, and was usually too wide."}, "notes": ["Whether the gap is direct is judged in the zone of the magnetic cell, which is twice as large as the crystal's primitive cell and folds its bands.", "HSE06 can open a false gap in a magnetic chalcogenide, pnictide or intermetallic compound of V, Cr, Fe, Co or Ni that is really a metal, or make a real gap far too wide: in one of our tests three times the measured one.", "The remaining notes are on the crystal's structure and ground state.", "r²SCAN+rVV10 can choose the wrong magnetic order, or give one to a crystal that really has none."], "values": {"band_gap_eV": 1.72, "gap_type": "indirect, but nearly direct", "least_direct_gap_eV": 1.74}, "structure": {"cell": {"a": 13.205, "b": 5.644, "c": 13.317, "beta": 119.63}, "sites": [["Rb", "8f", 0.1737, 0.1472, 0.1018], ["Cr", "4e", 0, 0.8898, 0.25], ["V", "4e", 0, 0.3931, 0.25], ["S", "8f", 0.0528, 0.3602, 0.6509], ["S", "8f", 0.147, 0.1535, 0.3567]], "relaxed_in": "r²SCAN+rVV10", "starting_structure": "a calculated one from the Alexandria database"}, "ground_state": {"method": "r²SCAN+rVV10", "program": "dft", "energy_above_hull_meV_per_atom": 104, "band_gap_eV": 0.55, "magnetic_order": "antiferromagnetic"}, "notes_on_the_results": {"notes": ["HSE06's result is from a start with the d or f orbitals filled another way.", "From the usual start a spin shrank or turned over, and the run ended 46 meV per atom higher, with no atom moved.", "The remaining notes are on the crystal's structure and ground state.", "The crystal's relaxation began in space group Fddd with 16 atoms in the primitive cell, and didn't keep that symmetry."]}, "run_times": {"this_property": ["HSE06 single point with band energies, 2 runs (32 atoms, 6 k-points, bands at 8 k-points, spin-polarised): 1.7 to 1.9 min each on 32 vCPUs (Intel Xeon).", "PBEsol+U single point, 2 runs (32 atoms, 4 k-points, spin-polarised): 25 to 29 s each on 4 vCPUs (Intel Xeon).", "PBEsol+U search for the lowest filling of the orbitals (32 atoms, 4 k-points, spin-polarised, light settings): 4.7 min on 4 vCPUs (Intel Xeon).", "Together these used 2.3 vCPU-hours."]}}